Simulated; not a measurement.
{"formula": "Ba6PdN", "space_group": "C2/m", "property": "relaxed structure and formation energy", "method": {"name": "r²SCAN+rVV10", "program": "dft", "known_error": "On layered crystals in our tests, it missed measured formation enthalpies by 0.08 eV per atom and volumes by 1.9% on average. Its competing phases and elements may have used any of our builds. Put on one zero, their energies agreed within 0.13 meV per atom in nine of ten, but about one magnetic run in fifty ended in another state."}, "notes": ["A learned potential took the relaxation's first steps, and DFT finished it. No distortion of lower symmetry was looked for, except any that an order of spins or orbitals brings, so the crystal may be unstable against one.", "The hull is built from a list of measured and predicted phases of these elements, in the same method. Most of those were relaxed by a learned potential and then loosely by DFT, which in a few left the potential's cell as it was.", "In our tests the cohesive energies of 22 transition metals missed by 0.4 eV per atom on average, and a compound carries its elements' errors in proportion.", "The states at the Fermi level are averaged over about 0.1 eV.", "A label such as Ba1 counts that element's sites, in the structure's order.", "The formation energy is relative to bcc Ba, fcc Pd (ferromagnetic in r²SCAN+rVV10, unlike the real metal; the moments lower that metal by about 10 meV per Pd atom) and N₂ molecules.", "Our list of phases has no other structure of this formula, so none was compared.", "r²SCAN+rVV10 can give a metal moments that are too large, or that the real one lacks, and can choose the wrong order."], "caution": "Some of these results are doubtful; see the notes after them.", "values": {"formation_energy_eV_per_atom": -0.352, "energy_above_hull_meV_per_atom": 50, "cohesive_energy_eV_per_atom": 3.18, "band_gap_eV": 0.0, "states_at_fermi_level_per_eV_per_atom": 0.66, "unenhanced_sommerfeld_coefficient_mJ_per_K2_per_mol_of_atoms": 1.56, "density_g_per_cm3": 4.35, "volume_Å3_per_atom": 45.1, "magnetic_order": "ferromagnetic", "kind_of_order_is_decided_in_this_method": false, "net_moment_μB_per_formula_unit": 0.57, "dimensions_of_bonding": 2, "is_polar": false, "nearest_neighbours_Å": {"Ba–N": 2.76, "Ba–Pd": 3.1}, "neighbours": {"Ba1": "1 N at 2.79 Å and 1 Pd at 3.36 Å (N–Ba–Pd 174°)", "Ba2": "1 N at 2.76 Å and 1 Pd at 3.10 Å (N–Ba–Pd 97°)", "Pd": "6 Ba (4 at 3.10 and 2 at 3.36 Å) [octahedron, angles 77 to 103°]", "N": "6 Ba (4 at 2.76 and 2 at 2.79 Å) [NBa₆ octahedron]"}, "shortest_distances_of_other_pairs_Å": {"Ba–Ba": 3.86}, "lowest_mixture_of_other_formulas": [{"formula": "Ba4Pd", "space_group": "C2/c", "share_of_atoms": 0.625, "formation_energy_eV_per_atom": -0.261, "structure_is_by_analogy": true}, {"formula": "Ba2N", "space_group": "R-3m", "share_of_atoms": 0.375, "formation_energy_eV_per_atom": -0.637, "structure_is_from": "the Materials Project"}], "energy_above_that_mixture_meV_per_atom": 50}, "structure": {"cell": {"a": 7.7, "b": 13.415, "c": 7.391, "beta": 109.06}, "sites": [["Ba", "4i", 0.2561, 0, 0.7091], ["Ba", "8j", 0.2085, 0.356, 0.7424], ["Pd", "2a", 0, 0, 0], ["N", "2d", 0, 0.5, 0.5]], "relaxed_in": "r²SCAN+rVV10", "before_relaxation": {"source": "a calculated one from the Alexandria database", "space_group": "C2/m", "cell": {"a": 7.714, "b": 13.516, "c": 7.622, "beta": 108.48}, "sites": [["Ba", "4i", 0.2601, 0, 0.724], ["Ba", "8j", 0.2163, 0.3553, 0.7332], ["Pd", "2a", 0, 0, 0], ["N", "2d", 0, 0.5, 0.5]]}}, "notes_on_the_results": {"notes": ["The strongest bonds, judged by their lengths, form layers, and the shortest contact between those is Ba–Ba at 4.63 Å.", "The magnetic order is undecided, since no order with opposed spins was tried."]}, "run_times": {"relaxation_and_ground_state": ["The learned potential PET-MAD, first guess at the structure, which DFT may not use (8 atoms): 15 s on 4 vCPUs (AMD EPYC).", "r²SCAN+rVV10 single point, 2 runs (8 atoms): 15 s (96 k-points, light settings) and 28 s (3×3×3 k-mesh, spin-polarised) on 4 vCPUs (AMD EPYC).", "r²SCAN+rVV10 single point, 2 runs (8 atoms, 96 k-points, spin-polarised, light settings): 16 s each on 16 vCPUs (AMD EPYC).", "r²SCAN+rVV10 relaxation, 4 runs (8 atoms): from 18 s (5×5×5 k-mesh, 5 steps) to 1.8 min (270 k-points, spin-polarised, 5 steps) on 16 vCPUs (AMD EPYC), summing to 3.5 min.", "r²SCAN+rVV10 single point with band energies (8 atoms, 270 k-points, bands at 211 k-points, spin-polarised): 53 s on 16 vCPUs (AMD EPYC).", "Together these used 83 vCPU-minutes."]}}